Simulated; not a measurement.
{"formula": "MgZn4Te5", "space_group": "P3m1", "property": "Seebeck coefficient against doping and temperature", "of": {"carriers": "holes"}, "method": {"name": "Boltzmann equation at a constant relaxation time, on HSE06's bands with spin–orbit coupling, as our own script fitted them to its levels and r²SCAN's", "program": "The DFT code and BoltzTraP2 26.3.1", "known_error": "In our only tests with gaps over 1 eV in r²SCAN, on three oxides and TiCoSb, whose gaps reach 2.2 eV, it fell short of all 14 measured coefficients, typically by a third. Our checks add no k-points between the lines that a note describes, so a value can occasionally be off by several times what they show, above all where many bands cross near an edge, as in a supercell."}, "notes": ["Each mass is that of one parabolic band with as many holes and the same conductivity or Seebeck coefficient.", "While one sign of carrier conducts, the coefficient depends on how the relaxation time changes with energy, and not on its length. The second set of values has scattering in proportion to the density of states, which in doped crystals missed measurements by more, nearly always falling short, and sometimes had the wrong sign.", "Doping only moves the Fermi level in the static crystal's bands, which is crude at 10²¹ per cm³. Phonon drag and polarons are left out, and whether the crystal can be so doped or so heated isn't calculated.", "The remaining notes are on the crystal's structure and ground state.", "The gap in r²SCAN+rVV10 is typically 20 to 30% too narrow, by our tests.", "With spin–orbit coupling a gap in r²SCAN+rVV10 is usually too narrow, so it needn't be nearer the real one than the gap without."], "caution": "Some of these results are doubtful; see the notes after them.", "values": {"net_doping_per_cm3": [1e+18, 1e+19, 1e+20, 1e+21], "seebeck_coefficient_microvolt_per_K": {"300 K": [360, 180, 105, 28], "600 K": [512, 322, 168, 56], "900 K": [593, 397, 218, 82]}, "seebeck_coefficient_with_scattering_by_density_of_states_microvolt_per_K": {"300 K": [305, 110, 53, 9], "600 K": [411, 219, 91, 22], "900 K": [489, 295, 134, 34]}, "seebeck_coefficient_by_axis_microvolt_per_K": {"a": {"300 K": [358, 178, 101, 27], "600 K": [507, 317, 165, 55], "900 K": [589, 394, 216, 81]}, "c": {"300 K": [null, null, 172, null], "600 K": [648, 445, 222, null], "900 K": [null, null, null, null]}}, "conductivity_over_relaxation_time_1e18_per_ohm_m_s": {"300 K": [0.049, 0.42, 2.9, 26], "600 K": [0.034, 0.33, 2.9, 26], "900 K": [0.03, 0.3, 2.9, 25]}, "conductivity_over_relaxation_time_by_axis_1e18_per_ohm_m_s": {"a": {"300 K": [0.074, 0.63, 4.1, 36], "600 K": [0.05, 0.48, 4.1, 36], "900 K": [0.043, 0.43, 4.0, 35]}, "c": {"300 K": [null, null, 0.38, null], "600 K": [0.0032, 0.034, 0.48, null], "900 K": [null, null, null, null]}}, "undoped_seebeck_coefficient_microvolt_per_K": {"900 K": -769}, "undoped_seebeck_coefficient_with_scattering_by_density_of_states_microvolt_per_K": {"900 K": -1068}, "undoped_seebeck_coefficient_by_axis_microvolt_per_K": {"a": {"900 K": -720}, "c": {"900 K": -1034}}, "undoped_conductivity_over_relaxation_time_1e18_per_ohm_m_s": {"900 K": 1.1e-05}, "undoped_conductivity_over_relaxation_time_by_axis_1e18_per_ohm_m_s": {"a": {"900 K": 1.4e-05}, "c": {"900 K": 5.3e-06}}, "undoped_carriers_of_each_sign_per_cm3": {"900 K": 69000000000000.0}, "fermi_level_below_the_valence_band_top_eV": {"300 K": [-0.05, 0.01, 0.12, 0.44], "600 K": [-0.18, -0.05, 0.1, 0.44], "900 K": [-0.32, -0.14, 0.06, 0.42]}, "conductivity_mass_in_electron_masses": {"300 K": [0.57, 0.67, 0.98, 1.1], "600 K": [0.83, 0.85, 0.96, 1.1], "900 K": [0.93, 0.94, 0.98, 1.1]}, "seebeck_mass_in_electron_masses": {"300 K": [0.35, 0.37, 0.82, 0.95], "600 K": [0.58, 0.61, 0.78, 0.94], "900 K": [0.72, 0.73, 0.81, 0.95]}, "highest_power_factor_over_relaxation_time_1e10_W_per_m_K2_s": {"300 K": 3.2, "600 K": 9.2, "900 K": null}, "doping_at_that_power_factor_per_cm3": {"300 K": 1e+20, "600 K": 2e+20, "900 K": null}, "seebeck_coefficient_at_that_power_factor_microvolt_per_K": {"300 K": 97, "600 K": 117, "900 K": null}, "with_a_coefficient_of_at_least_100_microvolt_per_K": {"highest_power_factor_over_relaxation_time_1e10_W_per_m_K2_s": {"300 K": 3.2}, "doping_at_that_power_factor_per_cm3": {"300 K": 1e+20}, "seebeck_coefficient_at_that_power_factor_microvolt_per_K": {"300 K": 101}}, "gap_of_these_bands_eV": 1.99}, "structure": {"cell": {"a": 4.33, "c": 35.871}, "sites": [["Mg", "1a", 0, 0, 0], ["Mg", "1a", 0, 0, 0.206], ["Zn", "1a", 0, 0, 0.4065], ["Zn", "1a", 0, 0, 0.6025], ["Zn", "1a", 0, 0, 0.7985], ["Zn", "1b", "1/3", "2/3", 0.1025], ["Zn", "1b", "1/3", "2/3", 0.3086], ["Zn", "1b", "1/3", "2/3", 0.5045], ["Zn", "1b", "1/3", "2/3", 0.7005], ["Zn", "1b", "1/3", "2/3", 0.8964], ["Te", "1a", 0, 0, 0.0778], ["Te", "1a", 0, 0, 0.2838], ["Te", "1a", 0, 0, 0.4801], ["Te", "1a", 0, 0, 0.6761], ["Te", "1a", 0, 0, 0.8721], ["Te", "1b", "1/3", "2/3", 0.1759], ["Te", "1b", "1/3", "2/3", 0.3821], ["Te", "1b", "1/3", "2/3", 0.5781], ["Te", "1b", "1/3", "2/3", 0.7741], ["Te", "1b", "1/3", "2/3", 0.9699]], "relaxed_in": "r²SCAN+rVV10", "starting_structure": "a calculated one from the Alexandria database"}, "ground_state": {"method": "r²SCAN+rVV10", "program": "dft", "energy_above_hull_meV_per_atom": 17, "magnetic_order": "none"}, "notes_on_the_results": {"notes": ["The bands are r²SCAN's, corrected by a fit to HSE06's own levels at 34 k-points. Near the edges the fit misses a point that is left out of it by about 6 meV, on average.", "The bands have a gap of 1.99 eV, against a gap of 1.59 eV in r²SCAN with spin–orbit coupling.", "The sums count the calculated bands' states within 1.2 eV of the band edges, with BoltzTraP2's limit on the Fermi function's argument (fd._FD_XMAX) set to 60. For the second set, our script finds the mean squared velocity at each energy in bins of 0.005 meV, on up to eight randomly shifted k-meshes.", "BoltzTraP2 interpolated the bands from 268 k-points that symmetry leaves distinct, and misses further points near the edges by about 1 meV. The crystal's lattice planes lie up to 35.9 Å apart, so each k-point near a band edge was put on a line of 16 across the zone, at right angles to those planes. As a check, the sums were repeated with lines of half as many, and with a Fourier series that is smoother from one line to the next, each time with other random shifts. That changes the given tables of Seebeck coefficients and conductivities by 5% or less, with a coefficient's size taken as at least 86 μV/K and at most 500. Any that it changes by over 5%, or doesn't give, is null, as is an axis's coefficient wherever its conductivity is. So is any mass or power factor that rests on one, or itself changes by over 10%, or whose best doping isn't settled. The values along an axis are null wherever it conducts under 2% as well as the best, since the fit's errors of a few meV can exceed the bands' own dispersion along it.", "The undoped values hang on the gap, and the coefficient above all on the assumption that electrons and holes have the same relaxation time. At 900 K they hold only for a perfect crystal, since a real one's defects can outnumber so few carriers. At 300 and 600 K so few carriers cross the gap that they aren't given.", "The values without an axis are for grains of all orientations side by side. It can conduct under 5% as well along c as it does at best, so the coefficient there is of little use.", "The highest power factor is sought among the dopings of 10¹⁷ to 10²¹ per cm³ that give the coefficient the carriers' own sign, and leave the Fermi level within 0.5 eV of the gap. At 300 K its coefficient is under 100 μV/K in size, so the carriers' own conduction of heat would leave a poor thermoelectric.", "The remaining notes are on the crystal's structure and ground state.", "The ground state's band edges weren't searched for again with spin–orbit coupling, so its gap with that may be too wide."]}, "run_times": {"this_property": ["r²SCAN single point (20 atoms, 27 k-points): 21 s on 4 vCPUs (AMD EPYC).", "r²SCAN single point (20 atoms, 144 k-points): 19 s on 16 vCPUs (AMD EPYC).", "r²SCAN single point with band energies (20 atoms, 27 k-points, bands at 26 k-points): 19 s on 16 vCPUs (AMD EPYC).", "r²SCAN single point with band energies (20 atoms, 27 k-points, bands at 6 k-points): 29 s on 4 vCPUs (AMD EPYC).", "r²SCAN+SOC single point with band energies, 4 runs (20 atoms, 27 k-points): from 44 s (bands at 19 k-points) to 85 s (bands at 40 k-points) on 16 vCPUs (AMD EPYC), summing to 4.2 min.", "Gaussian-process model of a hybrid's correction to the bands, 3 runs: 1 to 2 s each on 4 vCPUs (AMD EPYC), summing to 5 s.", "HSE06+SOC single point with band energies, 5 runs (20 atoms, 16 k-points, bands at 6 k-points, light settings): 12 to 19 min each on 16 vCPUs (AMD EPYC), summing to 75 min.", "r²SCAN+SOC single point with band energies, 5 runs (20 atoms, 27 k-points): from 2.9 min to 5.5 min (both of those: bands at 47 k-points) on 16 vCPUs (Intel Xeon), summing to 20 min.", "BoltzTraP2, band interpolation and Boltzmann transport, 3 runs (20 atoms, 52 bands): from 54 s (140 irreducible k-points) to 3.7 min (268 irreducible k-points) on 4 vCPUs (Intel Xeon), summing to 7.7 min.", "Together these used 27 vCPU-hours."]}}